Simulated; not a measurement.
{"formula": "Cd2OSe", "space_group": "I-42d", "property": "point defect", "of": {"defect": "Co on Cd's site"}, "method": {"name": "r²SCAN supercell at one k-point, searched from several starting structures in PBEsol, relaxed in VASP, given its energies by single points in our DFT code, corrected for its size, and set against HSE06's band edges", "program": "VASP 6.6.1 for the supercells' structures, with our DFT code for their energies, our DFT code for the band edges and the permittivity, and pydefect 0.10.1 for the correction", "known_error": "Twenty-nine levels of Ti to Cu, nearly all in tetrahedral semiconductors, were 0.2 eV from measured ones on average, but both in gaps of over 3.5 eV were 0.8 too high; formation energies were 0.5 eV off for Schottky and Frenkel pairs, nearly all in halides, and a like calculation of neutral oxygen vacancies was 0.8 eV off. All those tests but the oxygen vacancies' had VASP's energies for the supercells, and not our DFT code's. The cells weren't relaxed again in our DFT code, which would usually change the energies only slightly. A capture's relaxation and emission peak are more sensitive to that."}, "notes": ["Charges from +3 to −1 were calculated, in a supercell of 48 atoms whose images lie 10.4 Å apart. There, at one mean-value k-point, away from Γ, VASP relaxed 25 defect structures with PBEsol, and then, with r²SCAN, the best at each charge that the defect held. A relaxation stops, often at its first step in the second functional, once it is predicted to gain under 4 meV more in the first or 8 meV in the second, and that gain is counted. One that runs out of steps may have up to 50 meV left. The size correction (after Kumagai and Oba) uses a static permittivity of 12.2 to 12.7 by axis, from our DFT code's perturbation theory with r²SCAN. That functional gives this crystal a direct gap of only 0.29 eV, so the permittivity is a rough one, from a coarse k-mesh that avoids the points of high symmetry.", "Where Co has a partly filled d or f shell, its levels are less sure, since r²SCAN misplaces such a shell.", "The remaining notes are on the crystal's structure and ground state.", "The gap of an oxide of Zn, Cd, In or tetravalent Sn in r²SCAN is often half the real one."], "caution": "Some of these results are doubtful; see the notes after them.", "structure": {"cell": {"a": 5.609, "c": 10.962}, "sites": [["Cd", "8d", 0.1815, 0.25, 0.125], ["O", "4a", 0, 0, 0], ["Se", "4b", 0, 0, 0.5]], "relaxed_in": "r²SCAN", "starting_structure": "a calculated one from the Alexandria database"}, "values": {"host_band_gap_eV": 0.84, "stable_charges": [1, 0], "transition_levels": [{"charges": "+1/0", "above_valence_band_eV": 0.66, "below_conduction_band_eV": 0.17}], "formation_energy_with_fermi_level_at_valence_band_top_eV": {"+2": 0.43, "+1": -0.03, "0": 0.64}, "formation_energy_with_fermi_level_in_mid_gap_eV": 0.39, "growth_for_these_energies": {"favours_the_defect": "most", "chemical_potentials_from_elements_at_0_K_eV": {"Co": 0.0, "Cd": -0.13}, "in_equilibrium_with": ["the phases into which the crystal would decompose, in its place", "elemental Co", "solid CdO from the Materials Project", "solid Co₃O₄ from the Materials Project"]}, "unpaired_electrons": {"+1": 4, "0": 3}, "capture_of_a_carrier": {"charge_before": 0, "captures": "hole", "zero_phonon_line_eV": 0.66, "relaxation_energy_eV": null, "mean_phonon_energy_meV": null, "huang_rhys_factor": null, "classical_barrier_to_nonradiative_capture_eV": null, "emission_peak_if_radiative_eV": null, "emission_width_at_300_K_eV": null}}, "ground_state": {"method": "r²SCAN", "program": "our DFT code", "energy_above_hull_meV_per_atom": 84, "magnetic_order": "none"}, "notes_on_the_results": {"notes": ["Aligned by the mean electrostatic potential, HSE06's valence-band top lies 0.36 eV below r²SCAN's, and its conduction-band bottom 0.19 eV above r²SCAN's, whose gap is 0.28 eV with the supercell's settings. Unless it is said below, a deep level stays put while those edges move, so its depth changes by that edge's shift.", "The formation energies and levels are from single points in our DFT code with r²SCAN, at the same k-point, on the structures that VASP relaxed: the perfect cell's and the defect's at charges of +2, +1 and 0. The elements' energies are our DFT code's too, as the chemical potentials are. The structures, the spins, the orbitals that decide which states count and the relaxation that follows a capture are VASP's. So are r²SCAN's own gap and band edges above. Any other structure's energy is VASP's, plus the two codes' difference at the nearest of those charges.", "At a charge of +1, with four unpaired electrons and 76% of the atoms' spin on one Co, it has 2 O at 1.84 Å and 2 Se at 2.46 Å, where Cd had 2 O at 2.21 Å and 2 Se at 2.65 Å. At a charge of 0, with three unpaired electrons and 90% of the atoms' spin on one Co, it has 2 O at 1.95 Å and 2 Se at 2.47 Å, where Cd had 2 O at 2.21 Å and 2 Se at 2.65 Å.", "These energies put the crystal 84 meV per atom above its competing phases of other formulas, so it is taken as level with them, which narrows the chemical potentials' range or fixes them.", "At a charge of 0 the defect can capture a hole from the valence-band top, which frees 0.66 eV. The energy that the atoms then give to phonons is uncertain, since before they move the captured carrier may lie partly in a band, so it isn't given, and nor is what follows from it. Any error in HSE06's gap passes into these energies. Transitions within Co's own d or f shells weren't calculated.", "O₂ is taken as no richer than at 1000 K and 1 bar, and all else is at 0 K. With the Fermi level less than 0.03 eV above the valence-band top its energy is below zero, so it would form until it had pushed the Fermi level back. No growth is in equilibrium with so unstable a crystal. Its own atoms' chemical potentials are on average 0.08 eV higher than those that are used, and one element's may be many times that, which would shift the formation energies, but not the levels.", "At a charge of +2, where it isn't stable, the last carriers may be the band's own, which only so small a cell holds near the defect. Only the nearest neighbours are listed, so longer bonds may be left out."]}, "run_times": {"this_property": ["Our DFT code, r²SCAN single point, 5 runs: from 8 s (8 atoms, 75 k-points) to 98 s (48 atoms, 1 k-point, spin-polarised) on 4 vCPUs (Intel Xeon), summing to 4.5 min.", "Our DFT code, HSE06 single point (8 atoms, 5×5×5 k-mesh): 34 s on 16 vCPUs (AMD EPYC).", "Our DFT code, HSE06 single point with band energies (8 atoms, 5×5×5 k-mesh, bands at 3 k-points): 47 s on 16 vCPUs (AMD EPYC).", "Our DFT code, r²SCAN single point with band energies (8 atoms, 5×5×5 k-mesh, bands at 4 k-points): 7 s on 4 vCPUs (AMD EPYC).", "Our DFT code, r²SCAN DFPT permittivity and Born charges with their ground state (8 atoms, 75 k-points): 7.1 min on 4 vCPUs (Intel Xeon 6975P-C).", "Our DFT code, r²SCAN DFPT Γ-point phonons with their ground state (8 atoms, 75 k-points): 57 min on 4 vCPUs (Intel Xeon Platinum 8375C).", "pydefect, finite-size charge corrections, 29 runs: 2 to 3 s each on 4 vCPUs, summing to 67 s.", "Its runs, timed or not, include those on the perfect crystal, and any on an element, but not those behind its hull of competing phases."]}}